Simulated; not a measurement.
{"formula": "MgSbO2Cl", "space_group": "P2_1/m", "property": "effective masses", "method": {"name": "r²SCAN+rVV10 without spin–orbit coupling or phonons, as the bare bands' conductivity masses, averaged over each edge's carriers at 300 K", "program": "The DFT code and BoltzTraP2 26.3.1", "known_error": "In our tests against HSE06 with spin–orbit coupling, r²SCAN's mean masses were 8% off for the electrons of 12 semiconductors and 13% off for the holes of nine, which were mostly too light."}, "notes": ["A carrier's mass is the harmonic mean over directions.", "The distance to the next band is the least at one k-point, among the states within 0.1 eV of the edge.", "Coordinates of k are in the reciprocal axes of the conventional cell.", "The remaining notes are on the crystal's structure and ground state.", "The gap in r²SCAN+rVV10 is typically 20 to 30% too narrow, by our tests."], "structure": {"cell": {"a": 5.718, "b": 3.904, "c": 7.287, "beta": 100.2}, "sites": [["Mg", "2e", 0.1314, 0.25, 0.3965], ["Sb", "2e", 0.1958, 0.25, 0.8985], ["O", "2e", -0.0014, 0.25, 0.6423], ["O", "2e", 0.9665, 0.25, 0.1017], ["Cl", "2e", 0.5271, 0.25, 0.3228]], "relaxed_in": "r²SCAN+rVV10", "starting_structure": "a calculated one, made by putting other elements into a structure from the Materials Project or the Crystallography Open Database and relaxing it with the learned potential PET-OMat"}, "values": {"electron_mass_mₑ": 0.86, "electron_masses_by_direction_mₑ": {"along b": 0.55, "at 21° from a": 0.94, "at 11° from [101]": 1.7}, "electron_density_of_states_mass_mₑ": 1.4, "effective_density_of_conduction_states_at_300_K_per_cm3": 4.3e+19, "conduction_bottom_at": "near k = (0.5, 0.35, −0.5)", "distance_to_the_next_conduction_band_eV": 0.64, "hole_mass_mₑ": 1.2, "hole_masses_by_direction_mₑ": {"at 11° from [10−1]": 0.7, "along b": 1.1, "at 23° from the normal to the bc plane": 4.1}, "hole_density_of_states_mass_mₑ": 2.3, "effective_density_of_valence_states_at_300_K_per_cm3": 8.5e+19, "valence_top_at": "near k = (0.19, 0, 0.36)", "distance_to_the_next_valence_band_eV": 0.24}, "ground_state": {"method": "r²SCAN+rVV10", "program": "dft", "energy_above_hull_meV_per_atom": 12, "magnetic_order": "none"}, "run_times": {"this_property": ["r²SCAN+rVV10 single point with band energies, 5 runs (10 atoms, 60 k-points): from 7 s (bands at 99 k-points) to 19 s (bands at 320 k-points) on 16 vCPUs (Intel Xeon), summing to 56 s.", "r²SCAN+rVV10 single point with band energies (10 atoms, 60 k-points, bands at 2 k-points): 8 s on 4 vCPUs (Intel Xeon).", "BoltzTraP2, band interpolation and Boltzmann transport (10 atoms, 4 bands, 591 irreducible k-points): 6 s on 4 vCPUs (AMD EPYC).", "Together these used 16 vCPU-minutes."]}}